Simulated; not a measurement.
{"subject": "anatase TiO₂ with Ta on 3.12% of the Ti sites (9.1×10²⁰ cm⁻³)", "series": ["Dopants on 3.12% of the Ti sites of anatase TiO₂ (9.1×10²⁰ cm⁻³)", "Ta on Ti in anatase TiO₂"], "host": {"name": "anatase TiO₂", "space_group": "I4_1/amd", "conventional_vectors_ang": {"a": [3.778, 0.0, 0.0], "b": [0.0, 3.778, 0.0], "c": [0.0, 0.0, 9.58]}, "about": "Its lattice was relaxed beforehand in our DFT code, with r²SCAN.", "conduction_edge_at": "Γ", "valence_edge_at": "0.86 of the way from Γ to X"}, "cell": {"about": "One neutral dopant in a periodic cell with the undoped lattice, so the dopants form an ordered array, all of them substitutional, with no pairs, clusters or compensating defects. It doesn't show whether so much can be dissolved, or how much of it would be active in a real sample. In particular, one neutral dopant can't form a negative DX centre by taking another's electron.", "formula": "Ti31O64Ta", "nearest_dopants_apart_ang": 10.7, "vectors_ang": [[-7.555, -7.555, 0.0], [7.555, -7.555, 0.0], [0.0, -7.555, 9.58]]}, "structure": {"method": "r²SCAN in VASP 6.6.1 (our patched build), on a k-mesh of 3×3×3, through Γ, with our own optimiser. PBEsol first relaxed 6 starts with no symmetry in a cell of 96 atoms: the dopant on its site, with its neighbours moved out or in, with a bond broken in either of two ways, and shaken. r²SCAN then relaxed the lowest few there, each with the symmetry that it nearly had, and the best once more with no symmetry and a bond stretched. A form with less symmetry is taken only if it's lower by about 0.03 eV. In r²SCAN, a dopant whose valence differs from the replaced atom's began with a moment, and unless one is given lost it, or was lower without it. A hybrid's own relaxation, which wasn't run, might trap a carrier that this leaves free.", "site": "Ti site, beside 6 O", "point_group": "-42m", "keeps_the_site's_symmetry": true, "dopant's_move_ang": 0.0, "bonds_ang": ["O 1.950", "O 1.950", "O 1.950", "O 1.950", "O 2.011", "O 2.011"], "the_replaced_atom's_bonds_ang": ["O 1.932", "O 1.932", "O 1.932", "O 1.932", "O 1.988", "O 1.988"], "atoms_near_the_dopant_ang": ["Ta 0.000 0.000 0.000", "O 0.000 -1.904 -0.419", "O 1.904 0.000 0.419", "O -1.904 0.000 0.419", "O 0.000 1.904 -0.419", "O 0.000 0.000 -2.011", "O 0.000 0.000 2.011", "Ti -1.931 0.000 2.454", "Ti 0.000 1.931 -2.454", "Ti 0.000 -1.931 -2.454", "Ti 1.931 0.000 2.454", "Ti 0.000 -3.816 0.007", "Ti -3.816 0.000 -0.007", "Ti 3.816 0.000 -0.007", "Ti 0.000 3.816 0.007", "O 1.888 -1.891 2.806", "O 1.891 -1.888 -2.806", "O -1.888 1.891 2.806", "O -1.891 1.888 -2.806", "O -1.891 -1.888 -2.806", "O -1.888 -1.891 2.806", "O 1.891 1.888 -2.806", "O 1.888 1.891 2.806"]}, "lattice_strain": {"method": "r²SCAN in VASP 6.6.1 (our patched build): the doped cell's stress, less the undoped cell's and corrected for the plane waves' cutoff and the forces left on its atoms, over the host's stiffness. This is the strain that would free the cell, to first order, averaged over the dopant's orientations. It includes the free carriers' own effect. The bands below are at the undoped lattice, and the gap's further change is the undoped host's under this strain, in r²SCAN.", "known_error": "Against measured lattices, for 17 dopants in Si, Ge, diamond, GaAs, GaSb and two oxides, the median error in the strain over the dopants' density was 0.25 Å³, or 9%, with every sign right, which passed our check. In those oxides, Nb's in SrTiO₃ was 1% too large, and Sn's in In₂O₃ 37% too small. It has no layered host.", "mean_linear_strain_percent": 0.145, "by_axis_percent": {"across c": 0.252, "along c": -0.069}, "linear_strain_over_the_dopants'_density_ang3": 1.58, "gap's_further_change_eV": -0.018}, "bands": {"method": "Each method is a self-consistent run in VASP 6.6.1 (our patched build) on the structure above, with a Gaussian smearing of 0.08 eV and no spin–orbit coupling. Our own script unfolds its orbitals by projecting them on the host's Bloch states. A doped cell's band edge is where most of the weight of the host's edge state has gone, so the dopant's own states may lie in the gap beyond it. Where the dopant splits degenerate states, an edge or valley is the mean of those that fold onto one k-point of the cell. Changes are from the same cell with no dopant, and an edge's own shift is against the mean potential at the cores of the host's atoms beyond the dopant's neighbours. A share on an atom is that of the weight within all the atoms' spheres. Carriers count as free where over half of their orbital (or 35%, if that gives a whole number of them) lies on the host's few states nearest the edge, or nearly all on its nearest dozen, and the edge itself holds some. Two filled orbitals that share one such state evenly count as one. The plane waves reach 430 eV, with the PAW files O_GW, Ta_pv and Ti_sv. The undoped host's Fermi surface for that many carriers comes from fine k-meshes of its primitive cell, in the same method, at 0 K, and gives the rigid bands' values. The unfolded band's shift and slope at 4 pairs of k-points then give the values with the dopant, and those with the same carriers in a uniform background in its place. Those points lie away from the array's Bragg planes, on HSE06's surface for the nearest of 0.5, 1, 2 or 3 carriers in the cell. An ordered array also slows an orbital just by mixing in the host's states that it folds nearby, as a random alloy wouldn't. So the slope is divided by that which the same mixture of up to 14 of the nearest would have in the rigid bands. The Fermi level and the edges keep the array's repulsion between those states, except among nearly level ones, whose mean is taken. The optical mass is ne²/ε₀ωp², with ωp unscreened, so a measured plasma edge lies lower by about √ε∞. It has no enhancement by phonons. None of these functionals has the carriers' dynamical screening, which narrows a real doped crystal's gap, and only the hybrid has part of their exchange. The array folds host states near the conduction edge onto each other, and the dopant's self-consistent potential mixes them. The scattering potential is the root-mean-square matrix element between those that first become nearly level, about 0.12 eV from the edge and 0.66 Å⁻¹ apart, times the cell's volume. Where a second band is nearly level at the same wavevector, the mean includes the element with it too, which may be zero by symmetry. In the Born approximation the rate of scattering between them goes as its square. It isn't a mobility, and says nothing of scattering between other states. It's left out where the dopant mixes them strongly with further levels.", "known_error": "The masses missed our check against measured plasma energies: for 10 pairs of host and dopant, HSE06's median error was 32%, and the meta-GGAs' 19 to 34%. In HSE06, Mo in In₂O₃ got no mass, and counts as a miss. P in Ge was within 1%, Sn in In₂O₃ about 10% too light, C in GaAs 45% too heavy, and Nb in SrTiO₃ 65% too light. Two labs' masses for Al in ZnO themselves differ by a factor of 1.8. The rise of the absorption edge, or of the Fermi level over the valence edge, missed our check: for 10 donors in oxides and GaN, HSE06's was always above the measured one, by a median of 0.24 eV, or 82%, and the meta-GGAs' by 0.23 to 0.29 eV. It had the right order in 39 of the 41 pairs of one lab's samples that differ by over 0.05 eV. The gap's narrowing by carriers missed our check: for Si in β-Ga₂O₃ and Zn in GaAs, HSE06 gave only about 12% of that inferred from measurements, and the meta-GGAs about 5%. In our tests on F in ZnO and Al in Si, a cutoff of 620 eV with finer grids moved the meta-GGAs' change of gap, Fermi level and mass by at most 1%. For Al in 54 atoms of Si, a finer k-mesh moved HSE06's by 3%, 1% and under 1%. The array's shape matters. For 147 dopants in two shapes of cell, scaled to one concentration, r²SCAN's change of gap differed by a median of 0.012 eV (28% of it), and for one in ten by over 0.04 eV, or more than its own size. Between two shapes of cell, for 120 donors and acceptors in r²SCAN, the dopant's effect on the Fermi level differed by a median of 0.006 eV (2% of its depth), and for one in ten by over 0.04 eV (9%). Its effect on the mass differed by under 4% of the mass for nine in ten.", "r²SCAN, a meta-GGA": {"k_mesh": "4×4×4, shifted off Γ", "spin": "It was run without spin.", "outcome": "Each dopant gives 1 free electron to the host's conduction band, or 9.1×10²⁰ cm⁻³.", "undoped_gap_eV": 2.548, "gap_change_eV": 0.068, "conduction_edge": {"shift_eV": 0.018, "weight_kept_percent": 99, "on_the_dopant_percent": 1.3}, "valence_edge": {"shift_eV": -0.05, "weight_kept_percent": 99, "on_the_dopant_percent": 0.1}, "free_electrons": {"with_the_dopant": {"fermi_level_above_the_conduction_edge_eV": 0.318, "fermi_level_above_the_valence_edge_eV": 2.934, "optical_mass_in_electron_masses": 0.877, "unscreened_plasma_energy_eV": 1.2}, "undoped_in_a_uniform_background": {"gap_change_eV": 0.042, "fermi_level_above_the_conduction_edge_eV": 0.317, "optical_mass_in_electron_masses": 0.878, "unscreened_plasma_energy_eV": 1.2}, "undoped_with_rigid_bands": {"fermi_level_above_the_conduction_edge_eV": 0.317, "optical_mass_in_electron_masses": 0.876, "optical_mass_by_axis": {"across c": 0.613, "along c": 6.1}, "unscreened_plasma_energy_eV": 1.2, "states_at_the_fermi_level_per_eV_cm3": 5.3e+21}, "rigid_bands'_change_with_spin_orbit_coupling": {"fermi_level's_depth_eV": 0.0, "optical_mass_percent": 0}}, "band_at_the_fermi_surface": {"slope_over_the_undoped_band's": 1.0, "at_each_pair_of_k_points": [1.01, 1.0, 1.0, 1.0], "with_only_the_seven_nearest_put_down_to_the_array": 1.0, "with_the_array's_own_slowing": 0.99, "weight_kept_percent": 99, "on_the_dopant_percent": 1.0, "mostly_in_its_shell": "d", "on_the_replaced_atom_when_undoped_percent": 3.0}, "scattering_potential_for_electrons_eV_ang3": 4.0}, "TASK, a meta-GGA made for band gaps": {"k_mesh": "4×4×4, shifted off Γ", "spin": "It was run without spin.", "outcome": "Each dopant gives 1 free electron to the host's conduction band, or 9.1×10²⁰ cm⁻³.", "undoped_gap_eV": 2.99, "gap_change_eV": 0.085, "conduction_edge": {"shift_eV": 0.03, "weight_kept_percent": 99, "on_the_dopant_percent": 1.2}, "valence_edge": {"shift_eV": -0.055, "weight_kept_percent": 99, "on_the_dopant_percent": 0.1}, "free_electrons": {"with_the_dopant": {"fermi_level_above_the_conduction_edge_eV": 0.304, "fermi_level_above_the_valence_edge_eV": 3.379, "optical_mass_in_electron_masses": 0.909, "unscreened_plasma_energy_eV": 1.18}, "undoped_in_a_uniform_background": {"gap_change_eV": 0.05, "fermi_level_above_the_conduction_edge_eV": 0.303, "optical_mass_in_electron_masses": 0.908, "unscreened_plasma_energy_eV": 1.18}, "undoped_with_rigid_bands": {"fermi_level_above_the_conduction_edge_eV": 0.302, "optical_mass_in_electron_masses": 0.909, "optical_mass_by_axis": {"across c": 0.637, "along c": 6.23}, "unscreened_plasma_energy_eV": 1.18, "states_at_the_fermi_level_per_eV_cm3": 5.5e+21}}, "band_at_the_fermi_surface": {"slope_over_the_undoped_band's": 1.0, "at_each_pair_of_k_points": [1.01, 1.0, 1.0, 1.0], "with_only_the_seven_nearest_put_down_to_the_array": 1.0, "with_the_array's_own_slowing": 0.99, "weight_kept_percent": 99, "on_the_dopant_percent": 0.9, "mostly_in_its_shell": "d", "on_the_replaced_atom_when_undoped_percent": 3.0}, "scattering_potential_for_electrons_eV_ang3": 6.0}, "LAK, a meta-GGA made for gaps and bonding": {"k_mesh": "4×4×4, shifted off Γ", "spin": "It was run without spin.", "outcome": "Each dopant gives 1 free electron to the host's conduction band, or 9.1×10²⁰ cm⁻³.", "undoped_gap_eV": 2.745, "gap_change_eV": 0.067, "conduction_edge": {"shift_eV": 0.016, "weight_kept_percent": 99, "on_the_dopant_percent": 1.3}, "valence_edge": {"shift_eV": -0.052, "weight_kept_percent": 99, "on_the_dopant_percent": 0.1}, "free_electrons": {"with_the_dopant": {"fermi_level_above_the_conduction_edge_eV": 0.309, "fermi_level_above_the_valence_edge_eV": 3.122, "optical_mass_in_electron_masses": 0.904, "unscreened_plasma_energy_eV": 1.18}, "undoped_in_a_uniform_background": {"gap_change_eV": 0.041, "fermi_level_above_the_conduction_edge_eV": 0.308, "optical_mass_in_electron_masses": 0.905, "unscreened_plasma_energy_eV": 1.18}, "undoped_with_rigid_bands": {"fermi_level_above_the_conduction_edge_eV": 0.308, "optical_mass_in_electron_masses": 0.903, "optical_mass_by_axis": {"across c": 0.634, "along c": 6.05}, "unscreened_plasma_energy_eV": 1.18, "states_at_the_fermi_level_per_eV_cm3": 5.4e+21}}, "band_at_the_fermi_surface": {"slope_over_the_undoped_band's": 1.0, "at_each_pair_of_k_points": [1.01, 1.0, 1.0, 1.0], "with_only_the_seven_nearest_put_down_to_the_array": 1.0, "with_the_array's_own_slowing": 0.99, "weight_kept_percent": 99, "on_the_dopant_percent": 1.0, "mostly_in_its_shell": "d", "on_the_replaced_atom_when_undoped_percent": 3.0}, "scattering_potential_for_electrons_eV_ang3": 4.0}, "no_result": {"HSE06": "It wasn't run in this cell."}, "agreement": "The methods agree on the number of free carriers. At the undoped lattice the gap widens in r²SCAN, TASK and LAK. Against the rigid bands', the optical mass changes by no more than 8% in r²SCAN, TASK and LAK."}, "run_times": ["PBEsol relaxation of a doped cell in VASP, 7 runs (96 atoms): 560 to 2,235 s each on 16 vCPUs (AMD EPYC, Intel Xeon).", "r²SCAN relaxation of a doped cell in VASP, 6 runs (96 atoms): 1,436 to 3,848 s each on 32 vCPUs (AMD EPYC).", "r²SCAN bands of the doped cell in VASP (96 atoms): 1,672 s on 32 vCPUs (AMD EPYC).", "r²SCAN stress of the doped cell in VASP (96 atoms): 2,282 s on 32 vCPUs (AMD EPYC).", "r²SCAN stress of the undoped cell in VASP (96 atoms): 2,787 s on 32 vCPUs (AMD EPYC).", "r²SCAN bands of the undoped cell in VASP (96 atoms): 1,508 s on 32 vCPUs (AMD EPYC).", "r²SCAN bands of the undoped cell with carriers in a uniform background in VASP (96 atoms): 1,446 s on 32 vCPUs (Intel Xeon).", "TASK bands of the doped cell in VASP (96 atoms): 5,681 s on 32 vCPUs (AMD EPYC).", "TASK bands of the undoped cell in VASP (96 atoms): 3,319 s on 32 vCPUs (AMD EPYC).", "TASK bands of the undoped cell with carriers in a uniform background in VASP (96 atoms): 8,910 s on 32 vCPUs (AMD EPYC).", "LAK bands of the doped cell in VASP (96 atoms): 1,358 s on 32 vCPUs (AMD EPYC).", "LAK bands of the undoped cell in VASP (96 atoms): 1,827 s on 32 vCPUs (AMD EPYC).", "LAK bands of the undoped cell with carriers in a uniform background in VASP (96 atoms): 1,691 s on 32 vCPUs (AMD EPYC)."]}